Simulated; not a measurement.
{"formula": "SrRh6SiAs3", "space_group": "P-6m2", "property": "optical response and colour of a metal", "method": {"name": "r²SCAN", "program": "dft", "known_error": "In our tests on 21 metals, its reflectance near 633 nm missed the measured one by 4 percentage points in the median, but by 19 to 28 in copper, TiN and AuAl₂, and in an earlier test by 38 in VN."}, "notes": ["The spectrum is that of independent particles, without local fields or spin–orbit coupling. The free electrons' damping isn't calculated, but taken as 0.1 eV. The transitions between bands are smeared by 0.1 eV, and their lifetimes, which would smooth peaks and dips, are left out.", "A reflectance is a flat surface's at normal incidence, and the colour is that of its mirror reflection in daylight. They and ε are means over polarisations. The film is free-standing and has that mean ε, and the sunlight is AM1.5G. The sphere is far smaller than the wavelength, and a value for a range is a mean over photon energy. The dip is the lowest clear local minimum from 390 to 750 nm, and its place is only rough.", "The lowest plasmon is taken as the first energy at which ε₁ rises through zero with an ε₂ under 2, or under 5 if that zero is sharp. The strongest peak of energy loss can lie far higher. Over 8 eV ε₁ often grazes zero, so the plasmon can be many eV wide, and another zero could have counted. Its energy hasn't been tested against measurement."], "structure": {"cell": {"a": 7.194, "c": 3.801}, "sites": [["Sr", "1a", 0, 0, 0], ["Rh", "3j", 0.5324, 0.4676, 0], ["Rh", "3k", 0.2051, 0.7949, 0.5], ["Si", "1c", "1/3", "2/3", 0], ["As", "3k", 0.8085, 0.1915, 0.5]], "relaxed_in": "r²SCAN", "starting_structure": "a calculated one from the Open Quantum Materials Database"}, "values": {"unscreened_plasma_energy_of_free_electrons_eV": 3.44, "least_unscreened_plasma_energy_over_polarisations_eV": 3.23, "polarisation_of_plasmon_and_onset": "none, as they are those of the mean ε", "lowest_plasmon_eV": 18.61, "interband_onset_eV": null, "reflectance_percent": {"450 nm": 54, "550 nm": 51, "633 nm": 53, "650 nm": 54}, "permittivity_at_633_nm": {"ε1": 2.8, "ε2": 21}, "dip_in_reflectance": {"wavelength_nm": 570, "reflectance_percent": 50}, "interband_ε2": {"0.5 eV": 45, "0.75 eV": 33, "1 eV": 21, "1.25 eV": 21, "1.5 eV": 25, "2 eV": 21, "3 eV": 15, "5 eV": 7.6}, "colour_CIELAB": {"L*": 77, "a*": 2, "b*": -2, "C*": 3}, "sunlight_absorbed_by_an_opaque_piece_percent": 46, "daylight_through_a_10_nm_film_percent": 22, "width_of_hyperbolic_range_eV": 0.0, "absorption_of_a_small_sphere_in_water_um2_per_um3": {"400 to 700 nm": 13, "700 to 1350 nm": 4.7}, "mean_interband_ε2_from_800_to_2500_nm": 27}, "ground_state": {"method": "r²SCAN", "program": "dft", "energy_above_hull_meV_per_atom": 0, "magnetic_order": "none"}, "notes_on_the_results": {"notes": ["The free electrons' plasma energy is 3.44 eV (3.5 across c and 3.2 along c). The mean ε₁ first rises through zero at 0.99 eV, but with an ε₂ of 23 that is too damped to count as a plasmon. The lowest zero that is sharp, or has little loss, is the plasmon at 18.61 eV.", "Up to 8 eV, the mean ε₂ of the transitions between bands has a local peak of 27 at 1.6 eV. It is already over 1 at 0.3 eV, the lowest energy that is looked at, so no onset is given. A clear window, in which it stays under 1 just above the plasmon, is looked for only where the plasmon lies under 5 eV.", "At 633 nm, depending on the polarisation, it reflects 54% across c and 51% along c, a contrast of 3 points.", "The absorption of a small sphere of it in water has no strong, clear peak between 0.5 and 5 eV, but rises to 63 μm² per μm³ by 5 eV. The sphere's plasmon needs ε₁ near −3.5 and a small ε₂.", "From 7.38 eV to 7.96 eV, ε₁ is negative for one polarisation and positive for another, and that is the widest of several such stretches. But to count as hyperbolic it has to be larger in size than ε₂ in both, and no such range is 0.05 eV wide. Within that stretch it comes nearest at 7.69 eV, where ε is 0.80 + 5.9i across c and −0.68 + 5.0i along c."]}, "run_times": {"this_property": ["r²SCAN single point with independent-particle optics (11 atoms, 432 k-points, 170 bands, k·p interpolation between the k-points): 2.1 min on 4 vCPUs (AMD EPYC)."]}}